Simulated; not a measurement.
{"formula": "TiSbSe4", "space_group": "C2/m", "property": "Mössbauer parameters", "of": {"nucleus": "121Sb"}, "method": {"name": "r²SCAN+rVV10", "program": "dft", "known_error": "In our tests its isomer shifts missed 16 measured ones by 0.5 mm/s on average, and its quadrupole couplings missed 83 measured ones of various elements, three of them Sb's, by 10% in the median."}, "notes": ["The parameters are for atoms at rest. Velocities are for the γ ray of 37.13 keV. The coupling is eQVzz, for the ground level's tabulated quadrupole moment Q of −543 mb (Stone, IAEA, INDC(NDS)-0833, 2021).", "The isomer shift is against InSb, from the density at the nucleus by a straight line that is fitted to the measured shifts of 16 sites. In our tests that line put InSb itself at +0.47 mm/s, and not at zero. How well it ranks similar crystals hasn't been tested.", "Spin–orbit coupling is left out, which can move the gradients at and beside Sb. In our tests it moved some heavy elements' by next to nothing, and Bi's in Bi₂Se₃ by over half."], "structure": {"cell": {"a": 13.836, "b": 3.693, "c": 6.602, "beta": 118.28}, "sites": [["Ti", "2a", 0, 0, 0], ["Sb", "2d", 0, 0.5, 0.5], ["Se", "4i", 0.1285, 0, 0.8182], ["Se", "4i", 0.3775, 0, 0.7231]], "relaxed_in": "r²SCAN+rVV10", "starting_structure": "a calculated one from the Alexandria database"}, "values": {"sites": {"Sb": {"isomer_shift_mm_per_s": -2.7, "quadrupole_coupling_mm_per_s": -1.76, "Vzz_1e21_V_per_m2": 4.02, "asymmetry": 0.39, "Vzz_axis": "at 49° to its shortest bond (to Se)"}}}, "ground_state": {"method": "r²SCAN+rVV10", "program": "dft", "energy_above_hull_meV_per_atom": 38, "magnetic_order": "none"}, "notes_on_the_results": {"notes": ["By Löwdin's projections, Sb's valence shell holds 1.69 s and 2.53 p electrons, of which the p orbital along the axis of Vzz holds 0.82 electrons, and the two across it 0.85 each on average. These counts move charge from anions to cations, so they compare only between sites with like neighbours, and to about 0.03 electron. In our tests an imbalance of under 0.2 electron followed the gradient poorly. In a few test crystals an s electron was worth about −19 mm/s of shift, and a p electron +1."]}, "run_times": {"this_property": ["r²SCAN+rVV10 single point with electric field gradients, 2 runs (6 atoms): 16 s (1,296 k-points) and 34 s (3,024 k-points) on 16 vCPUs (AMD EPYC).", "r²SCAN+rVV10 single point (6 atoms, 648 k-points): 15 s on 16 vCPUs (AMD EPYC).", "Together these used 17 vCPU-minutes."]}}